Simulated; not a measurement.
{"formula": "ZnGaAl2", "space_group": "P4/mmm", "property": "optical response and colour of a metal", "method": {"name": "r²SCAN", "program": "dft", "known_error": "In our tests on 21 metals, its reflectance near 633 nm missed the measured one by 4 percentage points in the median, but by 19 to 28 in copper, TiN and AuAl₂, and in an earlier test by 38 in VN."}, "notes": ["The spectrum is that of independent particles, without local fields or spin–orbit coupling. The free electrons' damping isn't calculated, but taken as 0.1 eV. The transitions between bands are smeared by 0.1 eV, and their lifetimes, which would smooth peaks and dips, are left out.", "A reflectance is a flat surface's at normal incidence, and the colour is that of its mirror reflection in daylight. They and ε are means over polarisations. The film is free-standing and has that mean ε, and the sunlight is AM1.5G. The sphere is far smaller than the wavelength, and a value for a range is a mean over photon energy.", "The lowest plasmon is taken as the first energy at which ε₁ rises through zero with an ε₂ under 2, or under 5 if that zero is sharp. The strongest peak of energy loss can lie far higher. Over 8 eV ε₁ often grazes zero, so the plasmon can be many eV wide, and another zero could have counted. Its energy hasn't been tested against measurement."], "values": {"unscreened_plasma_energy_of_free_electrons_eV": 11.86, "least_unscreened_plasma_energy_over_polarisations_eV": 11.73, "polarisation_of_plasmon_and_onset": "none, as they are those of the mean ε", "lowest_plasmon_eV": 14.96, "interband_onset_eV": null, "reflectance_percent": {"450 nm": 90, "550 nm": 90, "633 nm": 89, "650 nm": 88}, "permittivity_at_633_nm": {"ε1": -58, "ε2": 33}, "interband_ε2": {"0.5 eV": 72, "0.75 eV": 65, "1 eV": 24, "1.25 eV": 21, "1.5 eV": 41, "2 eV": 28, "3 eV": 7.3, "5 eV": 1.2}, "plasmonic_quality_−ε1/ε2_at_633_nm": 1.8, "colour_CIELAB": {"L*": 96, "a*": 0, "b*": 0, "C*": 0}, "sunlight_absorbed_by_an_opaque_piece_percent": 10, "daylight_through_a_10_nm_film_percent": 7, "width_of_hyperbolic_range_eV": 0.0, "absorption_of_a_small_sphere_in_water_um2_per_um3": {"400 to 700 nm": 2.8, "700 to 1350 nm": 1.2}, "mean_interband_ε2_from_800_to_2500_nm": 41}, "structure": {"cell": {"a": 4.017, "c": 3.924}, "sites": [["Zn", "1a", 0, 0, 0], ["Ga", "1c", 0.5, 0.5, 0], ["Al", "2e", 0, 0.5, 0.5]], "relaxed_in": "r²SCAN", "starting_structure": "a calculated one from the Alexandria database"}, "ground_state": {"method": "r²SCAN", "program": "dft", "energy_above_hull_meV_per_atom": 76, "magnetic_order": "none"}, "notes_on_the_results": {"notes": ["The free electrons' plasma energy is 11.86 eV (11.7 across c and 12.1 along c). With the transitions between bands, the lowest plasmon lies at 14.96 eV, where the mean ε₁ rises through zero and ε₂, with the free electrons' part, is 0.22.", "Up to 8 eV, the mean ε₂ of the transitions between bands has a local peak of 56 at 1.7 eV. It is already over 1 at 0.3 eV, the lowest energy that is looked at, so no onset is given. A clear window, in which it stays under 1 just above the plasmon, is looked for only where the plasmon lies under 5 eV.", "At 633 nm, depending on the polarisation, it reflects 90% across c and 86% along c, a contrast of 5 points by the unrounded values.", "Between 0.5 and 5 eV, a small sphere of it in water absorbs with its most prominent peak at 1.58 eV, where its cross-section for each volume is 2.3 μm² per μm³ and ε is −27 + 31i for the polarisation that absorbs most. By 5 eV that cross-section has risen further, to 22. The sphere's plasmon needs ε₁ near −3.5 and a small ε₂."]}, "run_times": {"this_property": ["r²SCAN single point with independent-particle optics (4 atoms, 896 k-points, 448-point k-mesh for the optics, 38 bands, k·p interpolation between the k-points): 41 s on 4 vCPUs (Intel Xeon)."]}}